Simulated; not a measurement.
{"formula": "C30H16Cl2CuN4O4", "space_group": "P-1", "property": "electric field gradients and quadrupole couplings", "method": {"name": "r²SCAN+rVV10", "program": "dft", "known_error": "In our tests on 74 crystals, none a known magnet or with a U, 83 quadrupole couplings lay typically 10% from the measured ones, but small ones can be far off, and in four salts with nearly degenerate d orbitals Fe's Mössbauer splittings were mostly 1.6 to 3 times too large."}, "notes": ["The gradients are for atoms at rest. Vzz is the tensor's principal value of largest size. A coupling is the size of eQVzz/h, for the isotope's tabulated quadrupole moment Q (Stone, IAEA, INDC(NDS)-0833, 2021). A site's number counts its element's sites in the structure's order.", "The gradients are those of the magnetic state, whose order, uneven filling of the orbitals or slight distortion can give a site a gradient or an asymmetry that the structure's symmetry forbids. Where it makes a site's atoms differ, the largest is given. An NQR line leaves out the hyperfine field of that order, which would split it.", "Our tests had no ²H, and no ¹⁴N in a molecule. Where water or a CH₃, NH₃ or NH₄ group turns, a measured coupling is an average, and can be far smaller.", "The remaining notes are on the crystal's structure and ground state.", "r²SCAN binds monovalent Cu in halides too weakly against divalent Cu and the metal, by 0.3 to 0.5 eV for each Cu atom in our tests against measurement. So it makes the real CuCl, CuBr and CuI unstable, and halides with less Cu too stable.", "Without a U, the gap in r²SCAN+rVV10 of a compound with moments on an open d shell can be several times too narrow.", "r²SCAN+rVV10 can choose the wrong magnetic order, or give one to a crystal that really has none."], "caution": "The crystal's structure or ground state is in some doubt; see the notes after the results.", "structure": {"cell": {"a": 7.595, "b": 8.693, "c": 9.386, "alpha": 89.76, "beta": 105.27, "gamma": 97.3}, "sites": [["N", "2i", 0.1123, 0.0574, 0.8277], ["N", "2i", 0.2933, 0.2577, 0.7384], ["H", "2i", 0.0462, 0.4004, 0.4335], ["H", "2i", 0.0601, 0.2259, 0.231], ["H", "2i", 0.1548, 0.6851, 0.4006], ["H", "2i", 0.2523, 0.6509, 0.0267], ["H", "2i", 0.3236, 0.9493, 0.4307], ["H", "2i", 0.4235, 0.2385, 0.2802], ["H", "2i", 0.4511, 0.8416, 0.9194], ["H", "2i", 0.5146, 0.4886, 0.6227], ["Cu", "1a", 0, 0, 0], ["C", "2i", 0.0243, 0.8107, 0.6955], ["C", "2i", 0.0341, 0.7137, 0.582], ["C", "2i", 0.1244, 0.959, 0.7154], ["C", "2i", 0.1447, 0.7617, 0.4883], ["C", "2i", 0.1756, 0.3271, 0.9313], ["C", "2i", 0.1913, 0.1981, 0.8311], ["C", "2i", 0.232, 0.0096, 0.6177], ["C", "2i", 0.2421, 0.9093, 0.5056], ["C", "2i", 0.2742, 0.4639, 0.8848], ["C", "2i", 0.3098, 0.6158, 0.9398], ["C", "2i", 0.3251, 0.1688, 0.626], ["C", "2i", 0.3475, 0.4192, 0.7708], ["C", "2i", 0.4205, 0.722, 0.8791], ["C", "2i", 0.4572, 0.5233, 0.7093], ["C", "2i", 0.4918, 0.6762, 0.7659], ["O", "2i", 0.0933, 0.3092, 0.0265], ["O", "2i", 0.4148, 0.2249, 0.5442], ["Cl", "2i", 0.2762, 0.9463, 0.1366]], "relaxed_in": "r²SCAN+rVV10", "starting_structure": "a measured one from the Crystallography Open Database"}, "values": {"sites": {"N1": {"Vzz_1e21_V_per_m2": -5.28, "asymmetry": 0.19, "isotope": "14N", "quadrupole_coupling_size_MHz": 2.61, "highest_NQR_line_MHz": 2.08}, "N2": {"Vzz_1e21_V_per_m2": -5.79, "asymmetry": 0.16, "isotope": "14N", "quadrupole_coupling_size_MHz": 2.86, "highest_NQR_line_MHz": 2.26}, "H1": {"Vzz_1e21_V_per_m2": 2.89, "asymmetry": 0.06, "isotope": "2H", "quadrupole_coupling_size_MHz": 0.199, "highest_NQR_line_MHz": 0.152}, "H2": {"Vzz_1e21_V_per_m2": 2.8, "asymmetry": 0.08, "isotope": "2H", "quadrupole_coupling_size_MHz": 0.193, "highest_NQR_line_MHz": 0.149}, "H3": {"Vzz_1e21_V_per_m2": 2.87, "asymmetry": 0.05, "isotope": "2H", "quadrupole_coupling_size_MHz": 0.198, "highest_NQR_line_MHz": 0.151}, "H4": {"Vzz_1e21_V_per_m2": 2.8, "asymmetry": 0.03, "isotope": "2H", "quadrupole_coupling_size_MHz": 0.194, "highest_NQR_line_MHz": 0.147}, "H5": {"Vzz_1e21_V_per_m2": 2.8, "asymmetry": 0.05, "isotope": "2H", "quadrupole_coupling_size_MHz": 0.194, "highest_NQR_line_MHz": 0.147}, "H6": {"Vzz_1e21_V_per_m2": 2.79, "asymmetry": 0.04, "isotope": "2H", "quadrupole_coupling_size_MHz": 0.193, "highest_NQR_line_MHz": 0.146}, "H7": {"Vzz_1e21_V_per_m2": 2.81, "asymmetry": 0.03, "isotope": "2H", "quadrupole_coupling_size_MHz": 0.194, "highest_NQR_line_MHz": 0.147}, "H8": {"Vzz_1e21_V_per_m2": 2.93, "asymmetry": 0.03, "isotope": "2H", "quadrupole_coupling_size_MHz": 0.203, "highest_NQR_line_MHz": 0.154}, "Cu": {"Vzz_1e21_V_per_m2": -9.59, "asymmetry": 0.04, "Vzz_axis": "at 88° to its shortest bond (to N)", "isotope": "63Cu", "quadrupole_coupling_size_MHz": 51.0, "highest_NQR_line_MHz": 25.5}, "C1": {"Vzz_1e21_V_per_m2": 3.14, "asymmetry": 0.27}, "C2": {"Vzz_1e21_V_per_m2": 3.16, "asymmetry": 0.14}, "C3": {"Vzz_1e21_V_per_m2": -2.78, "asymmetry": 0.3}, "C4": {"Vzz_1e21_V_per_m2": 3.1, "asymmetry": 0.13}, "C5": {"Vzz_1e21_V_per_m2": 3.96, "asymmetry": 0.32}, "C6": {"Vzz_1e21_V_per_m2": -2.57, "asymmetry": 0.49}, "C7": {"Vzz_1e21_V_per_m2": 1.94, "asymmetry": 0.66}, "C8": {"Vzz_1e21_V_per_m2": 3.76, "asymmetry": 0.25}, "C9": {"Vzz_1e21_V_per_m2": 1.59, "asymmetry": 0.58}, "C10": {"Vzz_1e21_V_per_m2": 3.97, "asymmetry": 0.19}, "C11": {"Vzz_1e21_V_per_m2": -3.1, "asymmetry": 0.8}, "C12": {"Vzz_1e21_V_per_m2": -3.44, "asymmetry": 0.12}, "C13": {"Vzz_1e21_V_per_m2": 3.08, "asymmetry": 0.14}, "C14": {"Vzz_1e21_V_per_m2": 2.66, "asymmetry": 0.37}, "C15": {"Vzz_1e21_V_per_m2": 4.11, "asymmetry": 0.17}, "O1": {"Vzz_1e21_V_per_m2": -16.2, "asymmetry": 0.21, "isotope": "17O", "quadrupole_coupling_size_MHz": 10.0, "highest_NQR_line_MHz": 2.98}, "O2": {"Vzz_1e21_V_per_m2": -15.2, "asymmetry": 0.11, "isotope": "17O", "quadrupole_coupling_size_MHz": 9.43, "highest_NQR_line_MHz": 2.82}, "Cl": {"Vzz_1e21_V_per_m2": 14.5, "asymmetry": 0.13, "isotope": "35Cl", "quadrupole_coupling_size_MHz": 28.7, "highest_NQR_line_MHz": 14.4}}}, "ground_state": {"method": "r²SCAN+rVV10", "program": "dft", "energy_above_hull_meV_per_atom": 259, "magnetic_order": "ferromagnetic", "kind_of_order_is_decided_in_this_method": false}, "notes_on_the_results": {"notes": ["By Löwdin's projections, Cu's d orbitals hold 9.38 electrons, and dxy + dx²−y² − (dxz + dyz)/2 − dz² is −0.54, with z along the axis of Vzz. These counts move charge from anions to cations, so they compare only between sites with like neighbours, and to about 0.03 electron. A positive imbalance makes Vzz more positive, but uneven p orbitals, which aren't counted, often outweigh it.", "The remaining notes are on the crystal's structure and ground state.", "Its volume ends 5% smaller than in the measured structure from which it began. The calculation leaves out thermal and zero-point expansion.", "The magnetic order is undecided, since the lowest states are too close to rank with confidence. The spins lie 7.6 Å or more apart and hardly couple, so they would be paramagnetic at all but the lowest temperatures."]}, "run_times": {"this_property": ["r²SCAN+rVV10 single point with electric field gradients (57 atoms, 80 k-points, spin-polarised): 2.5 min on 16 vCPUs (Intel Xeon).", "r²SCAN+rVV10 single point (57 atoms, 80 k-points, spin-polarised): 77 s on 16 vCPUs (AMD EPYC).", "Together these used 60 vCPU-minutes."]}}